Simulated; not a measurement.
{"formula": "Ta4Nb3Co6", "space_group": "R-3m", "property": "plasma frequency and Fermi velocity", "method": {"name": "r²SCAN", "program": "The DFT code and BoltzTraP2 26.3.1", "known_error": "In our tests on 28 metals, its plasma frequencies missed the measured ones by 13% in the median and were mostly too high, most of all in the magnets Fe and FeSn, at 1.7 and 2.6 times the measured."}, "notes": ["BoltzTraP2 interpolated the bands from 6794 irreducible k-points. The sums over the Fermi surface are at 300 K, without spin–orbit coupling, averaged over magnetic domains. The plasma frequency is Drude's, unscreened. All electrons are taken to have one mean free path λ, which isn't calculated. Correlations that make electrons heavier are left out.", "These are the figures of the magnetic order that is given, and can change much with that order.", "The remaining notes are on the crystal's structure and ground state.", "r²SCAN puts the magnetic metals Cr, Fe and Co too low in energy beside many of their compounds, so one that has been made can seem unstable, most of all where that element is among its competing phases.", "r²SCAN can give a metal moments that are too large, or that the real one lacks, and can choose the wrong order."], "caution": "The crystal's structure or ground state is in some doubt; see the notes after the results.", "values": {"plasma_frequency_eV": 2.06, "rms_fermi_velocity_1e5_m_per_s": 1.59, "resistivity_times_mean_free_path_1e-16_ohm_m2": 20.4, "lowest_plasma_frequency_eV": 1.62, "highest_plasma_frequency_eV": 2.25, "resistivity_times_mean_free_path_along_best_axis_1e-16_ohm_m2": 17.5, "resistivity_times_mean_free_path_along_worst_axis_1e-16_ohm_m2": 31.1}, "structure": {"cell": {"a": 4.941, "c": 26.319}, "sites": [["Ta", "6c", 0, 0, 0.1656], ["Ta", "6c", 0, 0, 0.4498], ["Nb", "3a", 0, 0, 0], ["Nb", "6c", 0, 0, 0.3453], ["Co", "18h", 0.1629, 0.8371, 0.7459]], "relaxed_in": "r²SCAN", "starting_structure": "a calculated one from the Open Quantum Materials Database"}, "ground_state": {"method": "r²SCAN", "program": "dft", "energy_above_hull_meV_per_atom": 45, "magnetic_order": "antiferromagnetic"}, "notes_on_the_results": {"notes": ["The plasma frequency is 2.25 eV in the ab plane and 1.62 along c, with a root mean square of 2.06. On their own k-mesh, these sums have 0.91 states per eV and atom at the Fermi level.", "The resistivity times λ is 17.5 × 10⁻¹⁶ Ω m² in the ab plane and 31.1 along c, with a harmonic mean of 20.4.", "The remaining notes are on the crystal's structure and ground state.", "In its magnetic order, a distortion strains the crystal by up to 1.4% and shifts atoms by up to 0.01 Å, which is averaged out in the structure that is given."]}, "run_times": {"this_property": ["r²SCAN single point with band energies, 29 runs (13 atoms, 500 k-points, spin-polarised): from 75 s (bands at 113 k-points) to 3.0 min (bands at 453 k-points) on 16 vCPUs (AMD EPYC), summing to 54 min.", "BoltzTraP2, band interpolation and Boltzmann transport, 4 runs (13 atoms, 18 bands): from 4 s (113 irreducible k-points) to 28 s (2,341 irreducible k-points) on 4 vCPUs (AMD EPYC), summing to 46 s.", "BoltzTraP2, band interpolation and Boltzmann transport (13 atoms, 18 bands, 6,794 irreducible k-points): 2.0 min on 32 vCPUs (AMD EPYC).", "Together these used 16 vCPU-hours."]}}